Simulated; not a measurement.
{"formula": "Pb2O3", "space_group": "P2_1/c", "property": "thermal expansion", "method": {"name": "the quasi-harmonic approximation to first order (Grüneisen's relation), by finite displacements in r²SCAN", "program": "The DFT code for the forces and stresses, with our own scripts for the phonons and their sums", "known_error": "In our test of r²SCAN on 31 insulators without moments, mostly simple and all bonded in three dimensions, the mean coefficient near 300 K was typically 9% from the measured one, and nine in ten were within 20%, while the seven whose axes were compared, all uniaxial, were typically 1 × 10⁻⁶/K off along an axis and 4 at worst, which a crystal that expands more may exceed."}, "notes": ["The phonons are frozen waves at 4 special wavevectors, in supercells of up to 40 atoms, with the crystal pulled and pushed by up to 0.8%.", "The modes and the stiffness are kept as at 0 K, so above 300 K a real crystal's coefficient usually rises further than these do.", "The full quasi-harmonic approximation, which lets the crystal soften as it swells and here, as a simplification, takes each frequency as a straight line in the strain, tends to overshoot in insulators.", "The middle third of the modes may mix unlike ones, so its mean frequency may be that of none of them.", "The listed modes are at the volume of 0 K, and their Grüneisen parameters are for pressure from all sides. A single mode's is less sure than a group's, above all at a low frequency.", "Left out are defects, melting and other changes of phase, and any anharmonicity beyond the modes' shift with strain.", "A mean coefficient is over the directions, and at one temperature unless a range is named. The bulk moduli are Reuss's bound. Those at 0 and 300 K are the static lattice's at those temperatures' volumes, so they have only the softening that comes from swelling. The modes are grouped by frequency, and their Grüneisen parameters are weighted by heat capacity. Those, the thermal pressures and any compliances are at the volume of 0 K with zero-point motion, and the mean coefficient is the thermal pressure over three times the modulus there.", "Wavevectors q are in the reciprocal axes of the conventional cell.", "The vibrations are calculated without spin–orbit coupling, which can shift them with such heavy atoms.", "The remaining notes are on the crystal's structure and ground state.", "The gap in r²SCAN is typically 20 to 30% too narrow, by our tests."], "caution": "The crystal's structure or ground state is in some doubt; see the notes after the results.", "structure": {"cell": {"a": 7.601, "b": 5.673, "c": 7.879, "beta": 113.02}, "sites": [["Pb", "4e", 0.0871, 0.2457, 0.1165], ["Pb", "4e", 0.3876, 0.7423, 0.8499], ["O", "4e", 0.0629, 0.0697, 0.3584], ["O", "4e", 0.1907, 0.5899, 0.551], ["O", "4e", 0.3677, 0.1272, 0.7621]], "relaxed_in": "r²SCAN", "starting_structure": "a calculated one from the Materials Project"}, "values": {"mean_linear_expansion_at_300_K_1e-6_per_K": 7.1, "expansion_by_axis_at_300_K_1e-6_per_K": {"a": 7.9, "b": 12.8, "c": 2.0}, "principal_expansions_at_300_K_1e-6_per_K": [0.7, 7.9, 12.8], "mean_linear_expansion_by_temperature_1e-6_per_K": {"100 K": 4.0, "200 K": 6.1, "300 K": 7.1, "400 K": 7.6, "500 K": 7.9, "700 K": 8.1, "1000 K": 8.3, "1300 K": 8.3}, "mean_linear_expansion_from_300_to_1000_K_1e-6_per_K": 8.0, "fully_quasi_harmonic_expansion_at_300_K_1e-6_per_K": 7.4, "mean_gruneisen_parameter_at_300_K": 0.71, "mean_frequency_by_third_of_the_modes_cm-1": {"lowest": 75, "middle": 227, "highest": 445}, "gruneisen_parameter_by_third_of_the_modes": {"lowest": 0.8, "middle": 0.5, "highest": 0.9}, "part_of_mean_expansion_by_third_of_the_modes_1e-6_per_K": {"lowest": 3.0, "middle": 1.7, "highest": 2.4}, "thermal_pressure_at_300_K_MPa_per_K": 1.6, "zero_point_swelling_percent_of_volume": 0.47, "volume_at_300_K_Å3_per_atom": 15.77, "density_at_300_K_g_per_cm3": 9.74, "static_bulk_modulus_GPa": 77, "bulk_modulus_at_0_K_GPa": 75, "bulk_modulus_at_300_K_GPa": 74, "heat_capacity_at_constant_pressure_at_300_K_J_per_K_mol_atoms": 21.6, "specific_heat_at_300_K_J_per_g_K": 0.233, "calculated_wavevectors": [{"at": "q = (1/2, 0, 0)", "percent_of_zone": 25.0, "modes_as_cm-1_and_gruneisen_parameter": [[28, -4.2], [37, 4.2], [38, -2.3], [47, 0.0], [52, 0.6], [58, 1.9], [58, 1.6], [60, 2.3], [62, 1.1], [71, 0.3], [73, -0.4], [85, 1.2], [87, 0.3], [89, 0.3], [89, 0.7], [100, 1.2], [103, 1.1], [106, 0.9], [112, 0.4], [121, 0.8], [133, 0.6], [144, 0.3], [149, 0.6], [156, 0.4], [163, 0.4], [182, 0.87], [188, 0.74], [197, 1.04], [210, -0.16], [223, 0.73], [224, 1.08], [235, 0.51], [261, 0.72], [268, 0.47], [277, 0.35], [278, -0.31], [301, 0.31], [301, 0.17], [313, 0.24], [330, 0.69], [347, 0.8], [358, 1.2], [368, 0.67], [376, 0.77], [380, 0.68], [383, 1.02], [400, 0.54], [405, 1.03], [410, 0.68], [432, 1.32], [456, 1.05], [456, 0.81], [479, 0.67], [485, 0.74], [504, 0.93], [508, 0.95], [516, 1.26], [531, 0.61], [533, 0.74], [563, 1.14]]}, {"at": "q = (1/2, 0, 1/2)", "percent_of_zone": 25.0, "modes_as_cm-1_and_gruneisen_parameter": [[40, 0.1], [40, 0.1], [43, 0.6], [43, 0.6], [53, 1.3], [53, 1.3], [67, 2.4], [67, 2.4], [75, 0.9], [75, 0.9], [78, 1.1], [78, 1.1], [83, 0.6], [83, 0.6], [97, 0.2], [97, 0.2], [100, 0.8], [100, 0.8], [119, 0.9], [119, 0.9], [129, 0.7], [129, 0.7], [161, 0.6], [161, 0.6], [186, 1.16], [186, 1.16], [193, 0.09], [193, 0.09], [204, 0.45], [204, 0.45], [221, 0.76], [221, 0.76], [266, 0.09], [266, 0.09], [277, 0.05], [277, 0.05], [302, 0.18], [302, 0.18], [339, 0.62], [339, 0.62], [351, 0.9], [351, 0.9], [370, 0.44], [370, 0.44], [385, 1.19], [385, 1.19], [407, 1.02], [407, 1.02], [437, 0.84], [437, 0.84], [453, 1.1], [453, 1.1], [476, 0.7], [476, 0.7], [488, 0.8], [488, 0.8], [516, 0.86], [516, 0.86], [553, 1.1], [553, 1.1]]}, {"at": "q = (1/2, 1/2, 0)", "percent_of_zone": 25.0, "modes_as_cm-1_and_gruneisen_parameter": [[44, -1.5], [44, -1.5], [49, 2.1], [49, 2.1], [53, 1.9], [53, 1.9], [59, 0.1], [59, 0.1], [69, 0.9], [69, 0.9], [73, 0.2], [73, 0.2], [84, 0.4], [84, 0.4], [89, 1.6], [89, 1.6], [102, 0.7], [102, 0.7], [116, 0.6], [116, 0.6], [132, 0.5], [132, 0.5], [159, 0.6], [159, 0.6], [171, 0.62], [171, 0.62], [198, 0.58], [198, 0.58], [205, 0.54], [205, 0.54], [222, 0.4], [222, 0.4], [274, 0.62], [274, 0.62], [276, -0.01], [276, -0.01], [314, 0.49], [314, 0.49], [322, 0.42], [322, 0.42], [341, 0.7], [341, 0.7], [354, 1.3], [354, 1.3], [395, 0.83], [395, 0.83], [428, 0.6], [428, 0.6], [435, 0.8], [435, 0.8], [445, 1.26], [445, 1.26], [461, 0.94], [461, 0.94], [505, 0.61], [505, 0.61], [533, 0.75], [533, 0.75], [551, 1.08], [551, 1.08]]}, {"at": "q = (1/2, 1/2, 1/2)", "percent_of_zone": 25.0, "modes_as_cm-1_and_gruneisen_parameter": [[42, 1.5], [42, 1.5], [47, -0.3], [47, -0.3], [61, 2.2], [61, 2.2], [64, 1.5], [64, 1.5], [74, 0.2], [74, 0.2], [74, 0.8], [74, 0.8], [82, 1.1], [82, 1.1], [91, 0.8], [91, 0.8], [104, 0.9], [104, 0.9], [112, 0.5], [112, 0.5], [146, 0.5], [146, 0.5], [151, 1.2], [151, 1.2], [174, 0.78], [174, 0.78], [188, 0.05], [188, 0.05], [215, 0.51], [215, 0.51], [215, 0.66], [215, 0.66], [273, 0.06], [273, 0.06], [274, 0.21], [274, 0.21], [312, 0.29], [312, 0.29], [328, 0.88], [328, 0.88], [367, 0.68], [367, 0.68], [372, 0.79], [372, 0.79], [402, 1.0], [402, 1.0], [402, 1.53], [402, 1.53], [429, 0.46], [429, 0.46], [430, 1.02], [430, 1.02], [480, 0.91], [480, 0.91], [490, 0.51], [490, 0.51], [530, 0.83], [530, 0.83], [554, 1.06], [554, 1.06]]}]}, "measured": ["Measured: density 10.05 g/cm³ (298 K).", "Measured: density 10.05 g/cm³ (monoclinic).", "Measured: heat capacity 107.7 J/(mol K), or 21.54 J/(K·mol of atoms) (298.15 K).", "Measured: heat capacity 107.7 J/(mol K) (298.15 K).", "Measured: volume 15.28 Å³/atom (diffraction)."], "ground_state": {"method": "r²SCAN", "program": "dft", "energy_above_hull_meV_per_atom": 9, "magnetic_order": "none"}, "notes_on_the_results": {"notes": ["As a check, a set that samples the zone more coarsely (one special wavevector, in a supercell of 40 atoms) gives a mean coefficient of 7.6 × 10⁻⁶/K and a mean Grüneisen parameter of 0.75, both at 300 K. In one direction the two sets' coefficients differ by up to 1.0 × 10⁻⁶/K. Both sets were chosen by the learned potentials PET-OMAD and PET-MAD, which give 8.0 and 7.4 × 10⁻⁶/K for the mean coefficient at 300 K, on structures that the potentials relaxed and DFT didn't.", "In the coarser set of wavevectors, the Grüneisen parameters of the groups of modes differ by up to 0.13, and their mean frequencies by up to 1%.", "Modes with a negative Grüneisen parameter cancel 7% of what the rest adds to the mean coefficient. In the coarser set that share is 0%.", "In so low a symmetry the expansion's principal directions needn't be the cell's axes. That of the lowest coefficient lies at 88° to a, 90° to b and 25° to c, and that of the highest at 90° to a, 0° to b and 90° to c. At the rate that holds at 300 K, β changes by +0.18° for each 1000 K.", "In DFT the crystal has no imaginary mode at the wavevectors that were calculated for these numbers, near the volume that zero-point motion gives it. It is stable throughout the zone in the learned potentials PET-OMAD, PET-MAD and PET-OMat, on structures that the potentials relaxed and DFT didn't.", "A separate calculation of its harmonic spectrum, by frozen waves, found no imaginary mode at its own wavevectors.", "The remaining notes are on the crystal's structure and ground state.", "Learned potentials relaxed some other structures of this formula and put them higher, and DFT didn't calculate them, so one may still be lower."]}, "run_times": {"this_property": ["The learned potential PET-OMAD, relaxation, and quasi-harmonic phonons in supercells (20-atom unit cell): 2.3 min on 16 vCPUs (AMD EPYC).", "The learned potential PET-MAD, relaxation, and quasi-harmonic phonons in supercells (20-atom unit cell): 3.0 min on 16 vCPUs (AMD EPYC).", "The learned potential PET-OMat, relaxation, and quasi-harmonic phonons in supercells (20-atom unit cell): 3.0 min on 16 vCPUs (AMD EPYC).", "r²SCAN single point, 62 runs (20 atoms, 72 k-points): 17 to 27 s each on 4 vCPUs (AMD EPYC), summing to 22 min.", "r²SCAN single point, 488 runs (40 atoms): from 13 s (36 k-points) to 43 s (40 k-points) on 16 vCPUs, summing to 3.8 h.", "Together these used 65 vCPU-hours."]}}